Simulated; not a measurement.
{"formula": "Cs2PoF6", "space_group": "P-3m1", "property": "effective masses", "method": {"name": "r²SCAN without spin–orbit coupling or phonons, as the bare bands' conductivity masses, averaged over each edge's carriers at 300 K", "program": "The DFT code and BoltzTraP2 26.3.1"}, "notes": ["A carrier's mass is the harmonic mean over directions.", "The distance to the next band is the least at one k-point, among the states within 0.1 eV of the edge.", "Spin–orbit coupling on its heavy atoms can change the masses markedly.", "Values are capped at 50 mₑ. A heavier mass is only rough, and the interpolation's noise can make it far too light.", "The remaining notes are on the crystal's structure and ground state.", "Nearly all the compounds of Po from which the hull is built are copies of like elements' compounds, so a missing competing phase is likelier than usual.", "Without spin–orbit coupling, the gap in r²SCAN of a compound of Pb, Bi or Po can be far wider than the real one, as it is in PbTe and Bi₂Te₃.", "With spin–orbit coupling a gap in r²SCAN is usually too narrow, so it needn't be nearer the real one than the gap without."], "caution": "Some of these results are doubtful; see the notes after them.", "values": {"electron_mass_mₑ": 2.4, "electron_masses_by_direction_mₑ": {"in the ab plane": 1.9, "along c": 5.2}, "electron_density_of_states_mass_mₑ": 2.8, "effective_density_of_conduction_states_at_300_K_per_cm3": 1.2e+20, "conduction_bottom_at": "A", "distance_to_the_next_conduction_band_eV": 0.78, "hole_mass_mₑ": 18, "hole_masses_by_direction_mₑ": {"in the ab plane": 13, "along c": "over 50"}, "hole_density_of_states_mass_mₑ": 24, "effective_density_of_valence_states_at_300_K_per_cm3": 3e+21, "valence_top_at": "K", "distance_to_the_next_valence_band_eV": 1.7}, "structure": {"cell": {"a": 6.562, "c": 4.989}, "sites": [["Cs", "2d", "1/3", "2/3", 0.2981], ["Po", "1a", 0, 0, 0], ["F", "6i", 0.1596, 0.8404, 0.7694]], "relaxed_in": "r²SCAN", "starting_structure": "a guess, made by putting other elements into another crystal's structure, with its cell estimated from like compounds, by learned potentials and a fit to DFT's volumes"}, "ground_state": {"method": "r²SCAN", "program": "dft", "energy_above_hull_meV_per_atom": 0, "magnetic_order": "none"}, "notes_on_the_results": {"notes": ["Holes, whose edge lies at K: 12.8 mₑ in the ab plane and 91 along c, with a harmonic mean of 18.0. Their density-of-states mass, with all bands and valleys, is 24.0 mₑ. At the edge's own wavevector, the next band lies 1.87 eV lower. Among the states within 0.1 eV of the edge, that vertical distance falls to about 1.70 eV."], "on_the_method": {"known_error": "We have no test on bands as narrow as its holes', whose masses depend strongly on the functional, and whose real carriers often hop as small polarons."}}, "run_times": {"this_property": ["r²SCAN single point with band energies (9 atoms, 60 k-points, bands at 53 k-points): 16 s on 4 vCPUs (Intel Xeon).", "r²SCAN single point with band energies, 3 runs (9 atoms, 60 k-points): from 9 s (bands at 148 k-points) to 18 s (bands at 320 k-points) on 16 vCPUs (Intel Xeon), summing to 42 s.", "BoltzTraP2, band interpolation and Boltzmann transport (9 atoms, 2 bands, 161 irreducible k-points): 3 s on 4 vCPUs (AMD EPYC).", "Together these used 12 vCPU-minutes."]}}